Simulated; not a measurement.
{"formula": "Ti6AlBi", "space_group": "Amm2", "property": "relaxed structure and formation energy", "method": {"name": "r²SCAN", "program": "our DFT code", "known_error": "On alloys and other crystals with few anions or none in our tests, it missed measured formation enthalpies by 0.05 eV per atom and volumes by 1.5% on average. Its competing phases and elements may have used any of our builds. Put on one zero, their energies agreed within 0.13 meV per atom in nine of ten, but about one magnetic run in fifty ended in another state."}, "notes": ["The values with spin–orbit coupling rest on a further run, with no atom moved and the spins started along c. All the others leave it out. In our tests on six compounds, our DFT code and VASP differed by 0.01 eV per atom on average in the coupling's effect on the formation energy.", "The hull is built from a list of measured and predicted phases of these elements, in the same method. Most of those were relaxed by a learned potential and then loosely by DFT, which in a few left the potential's cell as it was.", "In our tests the cohesive energies of 22 transition metals missed by 0.4 eV per atom on average, and a compound carries its elements' errors in proportion.", "Without spin–orbit coupling, which lowers free atoms of Tl, Pb, Bi and Po, the cohesive energy is too high.", "The states at the Fermi level are averaged over about 0.1 eV.", "A label such as Ti1 counts that element's sites, in the structure's order.", "The formation energy is relative to ω-Ti (lower in r²SCAN than its usual form), fcc Al and rhombohedral Bi.", "Our list of phases has no other structure of this formula, so none was compared.", "r²SCAN can give a metal moments that are too large, or that the real one lacks, and can choose the wrong order."], "structure": {"cell": {"a": 4.723, "b": 6.218, "c": 9.686}, "sites": [["Ti", "2a", 0, 0, 0], ["Ti", "2b", 0.5, 0, 0.2595], ["Ti", "4d", 0, 0.2386, 0.719], ["Ti", "4e", 0.5, 0.2227, 0.5352], ["Al", "2a", 0, 0, 0.458], ["Bi", "2b", 0.5, 0, 0.8011]], "relaxed_in": "r²SCAN", "before_relaxation": {"source": "a calculated one from the Alexandria database", "space_group": "Amm2", "cell": {"a": 4.736, "b": 6.23, "c": 9.66}, "sites": [["Ti", "2a", 0, 0, 0], ["Ti", "2b", 0.5, 0, 0.2575], ["Ti", "4d", 0, 0.234, 0.7169], ["Ti", "4e", 0.5, 0.2224, 0.5356], ["Al", "2a", 0, 0, 0.4551], ["Bi", "2b", 0.5, 0, 0.8022]]}}, "values": {"formation_energy_eV_per_atom": -0.209, "energy_above_hull_meV_per_atom": 33, "cohesive_energy_eV_per_atom": 4.46, "band_gap_eV": 0.0, "states_at_fermi_level_per_eV_per_atom": 0.72, "unenhanced_sommerfeld_coefficient_mJ_per_K2_per_mol_of_atoms": 1.7, "density_g_per_cm3": 6.11, "volume_Å3_per_atom": 17.78, "magnetic_order": "antiferromagnetic", "kind_of_order_is_decided_in_this_method": true, "net_moment_μB_per_formula_unit": 0.0, "formation_energy_with_spin_orbit_eV_per_atom": -0.193, "band_gap_with_spin_orbit_eV": 0.0, "states_at_fermi_level_with_spin_orbit_per_eV_per_atom": 0.72, "dimensions_of_bonding": 3, "is_polar": true, "nearest_neighbours_Å": {"Ti–Ti": 2.67, "Ti–Al": 2.83, "Ti–Bi": 2.85}, "neighbours": {"Ti1": "10 Ti at 2.67 to 3.45 Å, 2 Bi at 3.05 Å and 2 Al at 3.14 Å", "Ti2": "10 Ti (8 at 2.77 to 3.01 and 2 at 3.45 Å), 2 Al at 3.05 Å and 2 Bi at 3.14 Å", "Ti3": "8 Ti at 2.67 to 3.25 Å, 2 Al at 2.83 and 2.93 Å and 2 Bi at 2.90 Å [anticuboctahedron]", "Ti4": "8 Ti (7 at 2.77 to 3.01 and 1 at 3.45 Å), 2 Al at 2.84 Å and 2 Bi at 2.85 and 2.92 Å", "Al": "12 Ti at 2.83 to 3.14 Å [anticuboctahedron]", "Bi": "12 Ti at 2.85 to 3.14 Å [anticuboctahedron]"}, "lowest_mixture_of_other_formulas": [{"formula": "Ti3Al", "space_group": "P6_3/mmc", "share_of_atoms": 0.5, "formation_energy_eV_per_atom": -0.296, "structure_is_from": "the Materials Project"}, {"formula": "Ti3Bi", "space_group": "C2/m", "share_of_atoms": 0.5, "formation_energy_eV_per_atom": -0.189, "structure_is_from": "our own calculations"}], "energy_above_that_mixture_meV_per_atom": 33}, "notes_on_the_results": {"notes": ["DFT reaches this structure both by itself and after a learned potential has taken the relaxation's first steps. No distortion of lower symmetry was looked for, except any that an order of spins or orbitals brings, so the crystal may be unstable against one."]}, "run_times": {"relaxation_and_ground_state": ["The learned potential PET-MAD, first guess at the structure, which DFT may not use (8 atoms): 18 s on 4 vCPUs (AMD EPYC).", "Our DFT code, r²SCAN single point, 3 runs (8 atoms, spin-polarised): from 2.0 min (72 k-points) to 6.2 min (336 k-points, light settings) on 4 vCPUs (AMD EPYC), summing to 11 min.", "Our DFT code, r²SCAN relaxation, 7 runs: from 10 s (8 atoms, 256 k-points, 4 steps) to 55 s (8 atoms, 256 k-points, spin-polarised, 12 steps) on 16 vCPUs (AMD EPYC), summing to 4.2 min.", "Our DFT code, r²SCAN relaxation (8 atoms, 96 k-points, 7 steps): 16 s on 4 vCPUs (AMD EPYC).", "Our DFT code, r²SCAN single point, 14 runs (8 atoms): from 14 s (336 k-points, light settings) to 57 s (336 k-points, spin-polarised, light settings) on 4 vCPUs (AMD EPYC), summing to 6.7 min.", "Our DFT code, r²SCAN single point, 27 runs (spin-polarised): from 15 s (8 atoms, 336 k-points, light settings) to 95 s (16 atoms, 180 k-points, light settings) on 16 vCPUs (AMD EPYC), summing to 20 min.", "Our DFT code, r²SCAN single point with band energies (16 atoms, 336 k-points, bands at 162 k-points, spin-polarised): 78 s on 16 vCPUs (AMD EPYC).", "Our DFT code, r²SCAN single point with density of states (16 atoms, 90 k-points, 720-point k-mesh for the density of states, spin-polarised): 30 s on 16 vCPUs (AMD EPYC).", "Our DFT code, r²SCAN+SOC single point with density of states (16 atoms, 90 k-points, 720-point k-mesh for the density of states): 2.1 min on 16 vCPUs (AMD EPYC).", "Together these used 8.7 vCPU-hours."]}}